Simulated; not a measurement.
{"formula": "Ca3LaIn4", "space_group": "P4/mmm", "property": "electric field gradients and quadrupole couplings", "method": {"name": "r²SCAN", "program": "dft", "known_error": "In our tests on 74 crystals, 83 quadrupole couplings of various elements lay typically 10% from the measured ones, and within 25% four times in five, though small ones can be far off."}, "notes": ["Spin–orbit coupling is left out, which can move the gradients at and beside In. In our tests it moved some heavy elements' by next to nothing, and Bi's in Bi₂Se₃ by over half."], "caution": "Some of these results are doubtful; see the notes after them.", "structure": {"cell": {"a": 3.855, "c": 15.583}, "sites": [["Ca", "1a", 0, 0, 0], ["Ca", "2g", 0, 0, 0.2442], ["La", "1b", 0, 0, 0.5], ["In", "2h", 0.5, 0.5, 0.1241], ["In", "2h", 0.5, 0.5, 0.3654]], "relaxed_in": "r²SCAN", "starting_structure": "a guess, made by putting other elements into a known structure and scaling its cell"}, "values": {"sites": null}, "ground_state": {"method": "r²SCAN", "program": "dft", "energy_above_hull_meV_per_atom": 8, "magnetic_order": "none"}, "notes_on_the_results": {"notes": ["The gradients are for atoms at rest. Vzz is the tensor's principal value of largest size, in 10²¹ V/m², and η its asymmetry. C_Q is the size of eQVzz/h, for ¹¹⁵In, which has spin 9/2 and Q = +772 mb (Stone, IAEA, INDC(NDS)-0833, 2021). A site's number counts its element's sites in the structure's order. None is given as a value, since a gradient at In didn't settle.", "The gradient at In1 didn't settle, since its Vzz of about −0.16 changes by 0.08 on a coarser mesh of k-points.", "At In2, Vzz = −0.64 along c and η = 0, so ¹¹⁵In has C_Q = 12.0 MHz and its highest NQR line at 1.99 MHz. A coarser mesh of k-points changes it by 9%.", "By Löwdin's projections, In2's p orbital along the axis of Vzz holds 0.75 electrons, and the two across it 0.75 each on average. These counts move charge from anions to cations, so they compare only between sites with like neighbours, and to about 0.03 electron. In our tests an imbalance of under 0.2 electron followed the gradient poorly.", "Vzz at other sites: Ca1 −0.27, Ca2 +0.09, La −0.44.", "At another element's site that isn't called unsure, a coarser mesh of k-points may change the gradient by up to a quarter, or by 0.04 × 10²¹ V/m² where it is small."]}, "run_times": {"this_property": ["r²SCAN single point with electric field gradients (8 atoms, 1,734 k-points): 9 s on 16 vCPUs (AMD EPYC).", "r²SCAN single point with electric field gradients (8 atoms, 864 k-points): 29 s on 4 vCPUs (Intel Xeon).", "r²SCAN single point (8 atoms, 392 k-points): 24 s on 4 vCPUs (Intel Xeon).", "Together these used 5.9 vCPU-minutes."]}}